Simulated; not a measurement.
{"formula": "VFe6Co", "space_group": "P4/mmm", "property": "orbital make-up of the electronic states", "method": {"name": "r²SCAN, with Löwdin's projections of the states", "program": "our DFT code", "known_error": "In our tests on 61 crystals, our DFT code and VASP agreed within 0.05 eV on a centre and 1 point on a share nine times in ten, but another choice of orbitals often changes a share by 10 to 60% of itself, and typically moves a centre by 0.1 eV, or by 0.3 for an early metal's d and 0.7 for a metal's p."}, "notes": ["Our DFT code projects the states on free atoms' orbitals, made orthogonal by Löwdin's method, and our own script averages over energy, so counts and shares are approximate.", "A shell's centre is the mean energy of the middle 80% of its filled states, over all its element's atoms, and its marks are the means around their 10% and 90% points. Its count includes its share of the bonds, so a formally empty shell has one too.", "Energies are from the Fermi level, and states are counted down to −12 eV, or −17 for V 3d. A shell may have gaps between its marks, so its centre is a mean and needn't be a level. Weight in a distant band can pull a mark far out, and the centre too.", "Densities of states are of both spins, and are converged to about 5%, except beside narrow peaks and in dips. Those at the Fermi level are averaged over about 0.1 eV, so beside a steep edge they take in its tail.", "The rest of the states lies in shells that aren't named, such as most elements' outer s, or in no orbital, as between the atoms. Most metals' empty p shells aren't projected on, so their neighbours' counts and shares take in part of that weight.", "The remaining notes are on the crystal's structure and ground state.", "r²SCAN puts the magnetic metals Cr, Fe and Co too low in energy beside many of their compounds, so one that has been made can seem unstable, most of all where that element is among its competing phases.", "r²SCAN can give a metal moments that are too large, or that the real one lacks, and can choose the wrong order."], "values": {"filled_shells": {"V 3d": {"electrons_per_atom": 3.9, "centre_eV": -2.53, "lower_mark_eV": -4.4, "upper_mark_eV": -0.8}, "Fe 3d": {"electrons_per_atom": 6.8, "centre_eV": -2.61, "lower_mark_eV": -4.6, "upper_mark_eV": -0.9}, "Co 3d": {"electrons_per_atom": 7.7, "centre_eV": -2.76, "lower_mark_eV": -4.8, "upper_mark_eV": -1.3}}, "states_at_the_fermi_level_per_eV_per_atom": 0.36, "mean_states_per_eV_per_atom_in_ranges_from_the_fermi_level": {"−1.5 to 0 eV": 1.03, "−0.3 to 0 eV": 0.4, "0 to 0.3 eV": 0.41, "0 to 1.5 eV": 0.78}, "shares_at_the_fermi_level_percent": {"Fe 3d": 53, "V 3d": 16, "Co 3d": 8, "the rest": 23}, "states_at_the_fermi_level_per_eV_per_atom_of_its_element": {"V 3d": 0.46, "Fe 3d": 0.26, "Co 3d": 0.23}}, "structure": {"cell": {"a": 4.038, "c": 5.769}, "sites": [["V", "1a", 0, 0, 0], ["Fe", "1b", 0, 0, 0.5], ["Fe", "1c", 0.5, 0.5, 0], ["Fe", "4i", 0, 0.5, 0.2551], ["Co", "1d", 0.5, 0.5, 0.5]], "relaxed_in": "r²SCAN", "starting_structure": "a calculated one from the Open Quantum Materials Database"}, "ground_state": {"method": "r²SCAN", "program": "our DFT code", "energy_above_hull_meV_per_atom": 14, "magnetic_order": "ferrimagnetic"}, "notes_on_the_results": {"notes": ["Within 1.5 eV of the Fermi level the density of states, per eV and atom and averaged over about 0.1 eV, is highest (1.64) at the lower end of that range. Within 1.5 eV of the Fermi level it is lowest (0.30) at +0.40 eV."]}, "run_times": {"this_property": ["Our DFT code, r²SCAN single point with density of states (8 atoms, 486 k-points, 3,072-point k-mesh for the density of states, spin-polarised): 37 s on 16 vCPUs (AMD EPYC)."]}}